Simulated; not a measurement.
{"property": "adsorption energy", "adsorbate": "Hhfac", "adsorbate_name": "hexafluoroacetylacetone (enol)", "adsorbate_formula": "C5H2F6O2", "surface": "bare W(110)", "series": ["Adsorption of the β-diketones on bare W(110), changing the end groups", "Adsorption of Hhfac on the close-packed faces of bare metals, changing the metal", "Adsorption of Hhfac on the metals, nitrides and oxides that meet in selective deposition, changing the surface"], "definition": "The energy of the slab with one adsorbate, less those of the relaxed clean slab and the free adsorbate, so that a negative one means binding. It has no zero-point, thermal or spin–orbit term.", "method": "Plane-wave PAW DFT, with a dipole correction and Gaussian smearing of 0.2 eV, extrapolated to none. r²SCAN+rVV10 relaxed the slabs at a cutoff of 570 eV with a Γ-centred 3×3 mesh. rev-vdW-DF2 and vdW-DF2 each relaxed the lowest structure and its references again, with no search of its own (so a looser form may be lower in it) and with the slab scaled to its own lattice, at 510 eV (570 for vdW-DF2). The free adsorbate is in a box, at Γ with 0.01 eV of smearing, relaxed from a conformer that the learned potential OrbMol chose. The DFT code's cutoffs are the middle of a smooth edge, and its single points have its search for lower electronic states. The slab's runs have no spin.", "slab": "The slab was cut from the bulk crystal, with 4 atomic layers. The lowest 2 are held at the bulk's places. Its cell has 64 W, and one adsorbate on one side, which is 0.88 per nm².", "search": "The learned potential PET-MAD with D3 and another learned potential proposed poses from 240 starts and 48 further moves. DFT took a few steps in 10 trials, and went on to relax 4. The search was for the whole molecule, and didn't look for its reactions, whose products may lie much lower. Starts were put in contact, so a barrier may lie between the gas and a structure here.", "known_errors": "Against 16 measured energies of NH₃ and small organic molecules on Cu, Ag, Au and Pt, r²SCAN+rVV10 failed our check. It missed them by 0.22 eV on average (31% of their mean), always binding too strongly, and changes between like cases by 0.22 eV (42%). The other methods' errors in the energies were 11% in rev-vdW-DF2, 34% in vdW-DF2 and 55% in RPBE (4 cases). None of those adsorbates had F. Against the RPA on its own structures, on Cu, Ru, Mo and TiN, r²SCAN+rVV10 bound molecules more strongly by 0.42 eV on average (44%, in 38 cases), and atoms and radicals by 0.45 eV (12%, in 17). rev-vdW-DF2 did so by 21% and 13%. In 70 random cases, two searches that were at least as thorough as this one differed by over 0.05 eV in five (by up to 1.2 eV, or about 50%), and in a sixth only one of them found a minimum with the molecule whole. So a lower structure is missed in a few per cent or more. In 25 cases, 1.3 to 2 times the area moved the energy by 0.02 eV on average (1%), and 0.19 at most. On ten metallic faces two more held layers moved CO's and O's energies by 0.06 eV on average (2%), and by 0.13 at most.", "adsorption_energy_eV": {"r²SCAN+rVV10": -3.76, "rev-vdW-DF2": -3.24, "vdW-DF2": -2.08}, "agreement": "The 3 functionals agree on the sign. They span 1.68 eV, or 45% of r²SCAN+rVV10's value.", "log10_of_the_desorption_rate_per_s": {"about": "Only an estimate, which takes the binding energy for the barrier. Its prefactor of 1e16 per second is assumed, and could be off by two or three powers of ten. Each 0.1 eV of error in the energy is about another, and r²SCAN+rVV10 mostly binds too strongly, so the true rate is probably higher, and may lie outside the range. A reaction may come first.", "150 °C": {"r²SCAN+rVV10": -29, "range_over_the_functionals": [-29, -9]}, "300 °C": {"r²SCAN+rVV10": -17, "range_over_the_functionals": [-17, -2]}}, "in_r²SCAN+rVV10": {"geometry": {"about": "A bond here is a distance within 0.4 Å of the sum of two covalent radii, or 0.3 Å with H.", "binding": "2 of its O are each bonded to 1 W of the surface; 2 of its C are each bonded to 1 W of the surface; 1 of its C is bonded to 2 W of the surface; 1 of its F is bonded to 1 W of the surface.", "bonds_to_the_surface": {"adsorbate O (which had bonds to 1 C) to surface W": {"ang": [2.0], "bond_index_ICOBI": [0.57]}, "adsorbate C (which had bonds to 2 C and 1 O) to surface W": {"ang": [2.18, 2.27], "bond_index_ICOBI": [0.51, 0.47]}, "adsorbate O (which had bonds to 1 C and 1 H) to surface W": {"ang": [2.2], "bond_index_ICOBI": [0.33]}, "adsorbate C (which had bonds to 2 C and 1 H) to surface W": {"ang": [2.42, 2.57], "bond_index_ICOBI": [0.27, 0.24]}, "adsorbate F (which had bonds to 1 C) to surface W": {"ang": [2.52], "bond_index_ICOBI": [0.1]}}, "height_of_its_lowest_C_over_the_outermost_W_ang": 2.07, "its_most_changed_bonds_free_and_adsorbed_ang": {"C–O": [[1.233, 1.411], [1.307, 1.452]], "C–C": [[1.363, 1.478], [1.428, 1.471], [1.541, 1.512], [1.518, 1.503]], "C–F": [[1.338, 1.391], [1.324, 1.349], [1.338, 1.333], [1.337, 1.335]]}, "largest_move_in_the_slab_but_for_H_ang": {"W": 0.15}, "shortest_distance_to_its_periodic_images_ang": 4.38}, "parts_of_the_energy_eV": {"straining_the_slab": 0.37, "straining_the_adsorbate": 3.45, "between_its_periodic_images_without_the_slab": -0.01, "joining_the_two_in_those_shapes": -7.57}, "rVV10's_term_within_the_whole_eV": -0.87, "bader_charges_e": {"net_on_the_adsorbate's_atoms": -1.67, "at_its_closest_bonds_before_and_after": {"adsorbate O (which had bonds to 1 C)": [-1.15, -1.12], "adsorbate C (which had bonds to 2 C and 1 O)": [0.7, 0.21], "adsorbate O (which had bonds to 1 C and 1 H)": [-1.16, -1.15], "adsorbate C (which had bonds to 2 C and 1 H)": [0.01, -0.26]}}, "dipole_of_the_free_adsorbate_debye": 0.79, "work_function_clean_and_covered_eV": [4.99, 4.97], "d_band_centre_of_the_clean_site_from_the_fermi_level_eV": {"W": 0.0}, "other_relaxed_structures": [{"binding": "2 of its O are each bonded to 1 W of the surface; 2 of its C are each bonded to 1 W of the surface; 1 of its C is bonded to 2 W of the surface; 1 of its F is bonded to 1 W of the surface.", "closest_bonds": ["adsorbate O (which had bonds to 1 C) to surface W, 2.03 Å", "adsorbate C (which had bonds to 2 C and 1 O) to surface W, 2.22 Å"], "energy_from_the_same_zero_eV": -3.73}, {"binding": "2 of its C are each bonded to 1 W of the surface; 2 of its O are each bonded to 2 W of the surface; 1 of its C is bonded to 2 W of the surface.", "closest_bonds": ["adsorbate C (which had bonds to 2 C and 1 O) to surface W, 2.16 Å", "adsorbate O (which had bonds to 1 C) to surface W, 2.09 Å"], "energy_from_the_same_zero_eV": -3.7}], "structure": {"about": "In Å, from the slab's nearest atom, with z along the outward normal.", "cell_ang": [[10.951, 0.0, 0.0], [-3.65, 10.325, 0.0], [0.0, 0.0, 28.0]], "adsorbate": ["O -0.03 -0.23 1.98", "C 0.34 -1.59 2.00", "C -0.80 -2.53 2.04", "C -2.20 -2.06 1.97", "O -2.46 -0.63 2.09", "C -3.16 -2.74 2.91", "F -2.94 -4.05 3.02", "F -4.46 -2.59 2.43", "F -3.17 -2.21 4.13", "C 1.37 -1.76 3.09", "F 1.81 -3.03 3.19", "F 2.45 -0.97 2.89", "F 0.87 -1.43 4.29", "H -0.64 -3.44 2.60", "H -1.57 -0.23 2.34"], "nearest_atoms_of_the_slab": ["W 0.00 0.00 0.00", "W -1.92 -2.70 -0.09", "W -2.82 -0.07 -0.01", "W 0.80 -2.63 0.03", "W -4.67 -2.67 -0.08", "W 2.72 -0.06 -0.13", "W -0.96 -5.27 -0.14", "W -3.72 -5.25 -0.14", "W -0.96 2.54 -0.12", "W 3.58 -2.65 -0.12", "W -5.52 -0.08 -0.13"]}}, "as_the_other_functionals_relaxed_it": {"rev-vdW-DF2": {"lattice_longer_by_percent": 0.3, "binding": "2 of its O are each bonded to 1 W of the surface; 2 of its C are each bonded to 1 W of the surface; 1 of its C is bonded to 2 W of the surface.", "bond_from_its_O_to_W_ang": 2.01}, "vdW-DF2": {"lattice_longer_by_percent": 2.7, "binding": "2 of its O are each bonded to 1 W of the surface; 2 of its C are each bonded to 1 W of the surface; 1 of its C is bonded to 2 W of the surface.", "bond_from_its_O_to_W_ang": 2.03}}, "orbital_levels_from_the_vacuum_eV": {"about": "An empty level within 1.2 eV of the vacuum is left out.", "r²SCAN+rVV10": {"free_adsorbate": {"highest_filled": -7.6, "lowest_empty": -3.84}}}, "runs_below": "They are those on the slab with its adsorbate, and any that ran out of memory. The references' had like inputs, and are left out with their warnings. The first steps were stopped after six on purpose, which the DFT code can call a failure.", "run_times": ["relaxations with a learned potential, and not DFT (79 atoms): 40 s on one shared H100.", "search for poses with the learned potential PET-MAD-S 1.6.0 and D3 (79 atoms): 709 s on 16 vCPUs (Intel Xeon).", "r²SCAN+rVV10 first steps from several poses in the DFT code, 3 runs (79 atoms): 930 to 1,627 s each on 8 vCPUs (AMD EPYC).", "r²SCAN+rVV10 relaxation, 4 runs (79 atoms): 312 to 762 s each on 8 vCPUs (AMD EPYC, Intel Xeon).", "run in the DFT code that needed more memory, 2 runs: 329 to 431 s each on 8 vCPUs (AMD EPYC).", "r²SCAN+rVV10 single point (79 atoms): 334 s on 16 vCPUs (AMD EPYC).", "r²SCAN+rVV10 single point, 2 runs (79 atoms): 324 to 328 s each on 8 vCPUs (AMD EPYC).", "rev-vdW-DF2 relaxation (79 atoms): 520 s on 8 vCPUs (Intel Xeon).", "rev-vdW-DF2 single point (79 atoms): 111 s on 8 vCPUs (AMD EPYC).", "vdW-DF2 relaxation (79 atoms): 539 s on 8 vCPUs (AMD EPYC).", "vdW-DF2 single point (79 atoms): 76 s on 16 vCPUs (AMD EPYC)."]}